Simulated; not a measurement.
{"formula": "Er3CuGeS7", "space_group": "P6_3", "property": "large polarons", "method": {"name": "r²SCAN, by Fröhlich's model and Feynman's solution of it, from the band masses, the Born charges and the vibrations at Γ", "program": "our DFT code", "known_error": "In our tests on six simple semiconductors and halides, the electrons' coupling lay within 20% of the value that follows from measurements in five (listed by Devreese, arXiv:cond-mat/0004497) and was half of it in CuCl (whose measured phonon we took from memory), and holes, edges of d or f bands and compounds of Pb, Bi or Po weren't tested; none of those tests used our PAW files with 4f in the core."}, "notes": ["With 4f held in the core, the band edges are those of the other electrons, and the real crystal may have a 4f level between them.", "Masses are in electron masses, at the polar phonons' energy from each band edge, and α is the Fröhlich coupling. The model leaves out short-range forces, which can trap a carrier whatever its α.", "Here k is in the reciprocal vectors of the cell that is given.", "The remaining notes are on the crystal's structure and ground state.", "Er is calculated as trivalent, with its 4f electrons held in the core, so their moment and levels are left out. Its PAW file is pslibrary's, regenerated with an added f projector that was set by agreement with VASP.", "r²SCAN puts Cu's and Ag's filled d levels too high, so such a compound's gap is typically 0.6 to 1.1 eV too narrow, and can close."], "values": {"electron_frohlich_coupling": 1.24, "electron_polaron_binding_meV": 40, "electron_polaron_mass_m_e": 0.77, "hole_frohlich_coupling": 1.57, "hole_polaron_binding_meV": 51, "hole_polaron_mass_m_e": 1.3, "mean_longitudinal_polar_phonon_meV": 32}, "structure": {"cell": {"a": 9.706, "c": 5.886}, "sites": [["Er", "6c", 0.1407, 0.3593, 0], ["Cu", "2a", 0, 0, 0.086], ["Ge", "2b", "1/3", "2/3", 0.4199], ["S", "2b", "1/3", "2/3", 0.7938], ["S", "6c", 0.0961, 0.5735, 0.2586], ["S", "6c", 0.1068, 0.2609, 0.5589]], "relaxed_in": "r²SCAN", "starting_structure": "a calculated one from the Materials Project"}, "ground_state": {"method": "r²SCAN", "program": "our DFT code", "energy_above_hull_meV_per_atom": 0, "magnetic_order_without_4f_moments": "none"}, "notes_on_the_results": {"notes": ["ε∞ is 7.10 and ε₀ is 14.9, and 1/ε∞ − 1/ε₀, as a mean over directions, is 0.0735. The longitudinal polar modes that screen most lie between 16 and 49 meV. One mean stands for them only roughly.", "Electrons, at a point near k = (0, 0, 0.34): the conductivity mass is 0.61, and α uses ⟨√m⟩² = 0.64. Summed over the polar modes, α is 1.24, and with a mean phonon of 32 meV the length √(ħ/2mω) is 13.7 Å. The polaron is bound by 39.8 meV, and its mass is 0.77.", "Holes, at a point near k = (0, 0, 0.33): the conductivity mass is 0.94, and α uses ⟨√m⟩² = 1.0. Summed over the polar modes, α is 1.57, and with a mean phonon of 32 meV the length √(ħ/2mω) is 10.9 Å. The polaron is bound by 50.5 meV, and its mass is 1.3. By direction and band, the masses run from about 0.71 to 2.2 or more, so one mass stands for them only roughly."]}, "run_times": {"this_property": ["Our DFT code, r²SCAN DFPT Γ-point phonons, permittivity and Born charges with their ground state (24 atoms, 45 k-points, 288-point k-mesh for the field's response in a reduced basis): 34 min on 16 vCPUs (Intel Xeon).", "Our DFT code, r²SCAN single point with band energies, 2 runs (24 atoms, 36 k-points, bands at 64 k-points): 22 to 32 s each on 16 vCPUs.", "Our DFT code, r²SCAN single point with band energies, 2 runs (24 atoms, 36 k-points, bands at 1 k-point): 34 to 35 s each on 4 vCPUs (Intel Xeon).", "Together these used 9.4 vCPU-hours."]}}